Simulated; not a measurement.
{"formula": "Ba4CaMn2MoO12", "space_group": "R3m", "property": "infrared spectrum", "method": {"name": "r²SCAN+U (U = 1.7 eV on Mn and 2.7 eV on Mo), from the harmonic vibrations at Γ and the Born charges, with those charges from Berry phases, and with the electronic permittivity in HSE06", "program": "dft", "known_error": "In our tests of r²SCAN on 200 measured infrared and Raman lines of 41 crystals, half of the frequencies were within 1.6% and nine in ten within 7%, soft ones worst, but no intensity was compared with a measurement; none of those tests was on a magnet."}, "notes": ["In our tests HSE06's electronic permittivity was 5% below the measured one in MnO, and 7 to 25% below PBEsol+U's in four oxides.", "By symmetry, the optical modes are 15A1 + 19E, seen in both Raman and infrared spectra; and 4A2, seen in neither.", "Only a few kinds of bond are examined in naming a mode's motion, so it may also stretch others.", "The magnetic order has less symmetry than the atoms, and the modes are averaged over its domains, so any splitting that it causes is left out.", "The lines are at their harmonic, transverse frequencies. Stability away from Γ wasn't calculated. Intensities are areas, averaged over directions and for a mole of the formula as it's written. A relative one has the largest as 100, and is null where symmetry forbids the line. Brackets give the direction of the field that is absorbed. Only the main shares of the kinetic energy are given.", "The remaining notes are on the crystal's structure and ground state.", "In our tests on oxides, the gap in r²SCAN with a U missed measured ones by 0.5 eV on average, and was about as often too wide as too narrow.", "r²SCAN+U can choose the wrong magnetic order, or give one to a crystal that really has none."], "structure": {"cell": {"a": 5.85, "c": 29.124}, "sites": [["Ba", "3a", 0, 0, 0], ["Ba", "3a", 0, 0, 0.1431], ["Ba", "3a", 0, 0, 0.4052], ["Ba", "3a", 0, 0, 0.5727], ["Ca", "3a", 0, 0, 0.2801], ["Mn", "3a", 0, 0, 0.6873], ["Mn", "3a", 0, 0, 0.7736], ["Mo", "3a", 0, 0, 0.8651], ["O", "9b", 0.1469, 0.8531, 0.7344], ["O", "9b", 0.1581, 0.8419, 0.8947], ["O", "9b", 0.182, 0.818, 0.32], ["O", "9b", 0.1882, 0.8118, 0.4832]], "relaxed_in": "r²SCAN+U (U = 1.7 eV on Mn and 2.7 eV on Mo)", "starting_structure": "a calculated one from the Materials Project"}, "values": {"infrared_active_lines": 34, "strongest_line_cm-1": 726, "its_intensity_km_per_mol": 2580, "total_intensity_km_per_mol": 16640, "highest_polar_longitudinal_frequency_cm-1": 870, "lines": [{"frequency_cm-1": 51, "symmetry": "E (⊥ c)", "relative_intensity": 4, "raman_active": true, "kinetic_energy": "O 65%, Ba 18%"}, {"frequency_cm-1": 57, "symmetry": "A2", "relative_intensity": null, "raman_active": false, "kinetic_energy": "O 100%"}, {"frequency_cm-1": 75, "symmetry": "E (⊥ c)", "relative_intensity": 1, "raman_active": true, "kinetic_energy": "Ba 74%"}, {"frequency_cm-1": 78, "symmetry": "A1 (∥ c)", "relative_intensity": 0, "raman_active": true, "kinetic_energy": "Ba 93%"}, {"frequency_cm-1": 86, "symmetry": "A1 (∥ c)", "relative_intensity": 5, "raman_active": true, "kinetic_energy": "Ba 95%"}, {"frequency_cm-1": 90, "symmetry": "A1 (∥ c)", "relative_intensity": 7, "raman_active": true, "kinetic_energy": "Ba 69%"}, {"frequency_cm-1": 93, "symmetry": "E (⊥ c)", "relative_intensity": 1, "raman_active": true, "kinetic_energy": "Ba 82%, O 16%"}, {"frequency_cm-1": 102, "symmetry": "A1 (∥ c)", "relative_intensity": 7, "raman_active": true, "kinetic_energy": "Ba 83%"}, {"frequency_cm-1": 105, "symmetry": "E (⊥ c)", "relative_intensity": 0, "raman_active": true, "kinetic_energy": "Ba 99%"}, {"frequency_cm-1": 117, "symmetry": "E (⊥ c)", "relative_intensity": 56, "raman_active": true, "kinetic_energy": "Ba 45%, O 37%"}, {"frequency_cm-1": 127, "symmetry": "A2", "relative_intensity": null, "raman_active": false, "kinetic_energy": "O 100%"}, {"frequency_cm-1": 133, "symmetry": "E (⊥ c)", "relative_intensity": 12, "raman_active": true, "kinetic_energy": "O 54%, Mn 26%, Ba 19%"}, {"frequency_cm-1": 162, "symmetry": "A2", "relative_intensity": null, "raman_active": false, "kinetic_energy": "O 100%"}, {"frequency_cm-1": 185, "symmetry": "E (⊥ c)", "relative_intensity": 13, "raman_active": true, "kinetic_energy": "O 42%, Mo 42%"}, {"frequency_cm-1": 223, "symmetry": "E (⊥ c)", "relative_intensity": 5, "raman_active": true, "kinetic_energy": "O 80%"}, {"frequency_cm-1": 237, "symmetry": "A1 (∥ c)", "relative_intensity": 3, "raman_active": true, "kinetic_energy": "O 36%, Mo 33%, Mn 23%"}, {"frequency_cm-1": 245, "symmetry": "A2", "relative_intensity": null, "raman_active": false, "kinetic_energy": "O 100%"}, {"frequency_cm-1": 273, "symmetry": "E (⊥ c)", "relative_intensity": 2, "raman_active": true, "kinetic_energy": "O 56%, Ca 30%"}, {"frequency_cm-1": 274, "symmetry": "A1 (∥ c)", "relative_intensity": 42, "raman_active": true, "kinetic_energy": "Ca 74%, O 18%"}, {"frequency_cm-1": 296, "symmetry": "E (⊥ c)", "relative_intensity": 22, "raman_active": true, "kinetic_energy": "O 57%, Ca 39%"}, {"frequency_cm-1": 329, "symmetry": "A1 (∥ c)", "relative_intensity": 68, "raman_active": true, "kinetic_energy": "O 71%, Mn 22%"}, {"frequency_cm-1": 335, "symmetry": "E (⊥ c)", "relative_intensity": 0, "raman_active": true, "kinetic_energy": "O 90%"}, {"frequency_cm-1": 353, "symmetry": "E (⊥ c)", "relative_intensity": 0, "raman_active": true, "kinetic_energy": "O 63%, Mn 31%"}, {"frequency_cm-1": 384, "symmetry": "A1 (∥ c)", "relative_intensity": 0, "raman_active": true, "kinetic_energy": "O 56%, Mn 22%, Mo 17%"}, {"frequency_cm-1": 402, "symmetry": "E (⊥ c)", "relative_intensity": 0, "raman_active": true, "kinetic_energy": "O 83%"}, {"frequency_cm-1": 422, "symmetry": "E (⊥ c)", "relative_intensity": 8, "raman_active": true, "kinetic_energy": "O 85%"}, {"frequency_cm-1": 428, "symmetry": "A1 (∥ c)", "relative_intensity": 17, "raman_active": true, "kinetic_energy": "Mn 48%, O 45%"}, {"frequency_cm-1": 446, "symmetry": "E (⊥ c)", "relative_intensity": 1, "raman_active": true, "kinetic_energy": "O 96%"}, {"frequency_cm-1": 491, "symmetry": "A1 (∥ c)", "relative_intensity": 52, "raman_active": true, "kinetic_energy": "O 81%, Mn 17%", "motion": "stretches Mn–O"}, {"frequency_cm-1": 494, "symmetry": "E (⊥ c)", "relative_intensity": 13, "raman_active": true, "kinetic_energy": "O 93%", "motion": "stretches Mn–O"}, {"frequency_cm-1": 554, "symmetry": "E (⊥ c)", "relative_intensity": 53, "raman_active": true, "kinetic_energy": "O 75%, Mn 24%", "motion": "stretches Mn–O"}, {"frequency_cm-1": 569, "symmetry": "A1 (∥ c)", "relative_intensity": 35, "raman_active": true, "kinetic_energy": "O 79%, Mn 17%", "motion": "stretches Mn–O"}, {"frequency_cm-1": 620, "symmetry": "A1 (∥ c)", "relative_intensity": 2, "raman_active": true, "kinetic_energy": "O 91%", "motion": "stretches Mo–O and Mn–O"}, {"frequency_cm-1": 635, "symmetry": "E (⊥ c)", "relative_intensity": 76, "raman_active": true, "kinetic_energy": "O 85%", "motion": "stretches Mn–O"}, {"frequency_cm-1": 648, "symmetry": "A1 (∥ c)", "relative_intensity": 9, "raman_active": true, "kinetic_energy": "O 89%", "motion": "stretches Mn–O"}, {"frequency_cm-1": 726, "symmetry": "E (⊥ c)", "relative_intensity": 100, "raman_active": true, "kinetic_energy": "O 87%", "motion": "stretches Mo–O"}, {"frequency_cm-1": 749, "symmetry": "A1 (∥ c)", "relative_intensity": 17, "raman_active": true, "kinetic_energy": "O 90%", "motion": "stretches Mn–O"}, {"frequency_cm-1": 856, "symmetry": "A1 (∥ c)", "relative_intensity": 12, "raman_active": true, "kinetic_energy": "O 96%", "motion": "stretches Mo–O"}]}, "ground_state": {"method": "r²SCAN+U", "program": "dft", "energy_above_hull_meV_per_atom": 11, "magnetic_order": "antiferromagnetic"}, "notes_on_the_results": {"notes": ["The Born charges, as means over directions and each element's atoms, are 2.84 for Ba, 3.25 for Ca, 3.25 for Mn, 5.87 for Mo and −2.25 for O. A line's dipole needn't follow from the mean Born charges, since their principal values run from 2.02 to 3.58 for Ba, from 2.14 to 4.99 for Mn and from −4.08 to −1.31 for O."]}, "run_times": {"this_property": ["r²SCAN+U finite-difference Γ-point phonons with their ground state (40 atoms, 36 k-points, spin-polarised): 33 min on 16 vCPUs (AMD EPYC).", "r²SCAN+U single point with Berry-phase polarisation, 73 runs (40 atoms, 75 k-points, spin-polarised): 50 s to 2.7 min each on 16 vCPUs, summing to 1.9 h.", "HSE06 single point (40 atoms, 9 k-points, spin-polarised): 55 s on 16 vCPUs (AMD EPYC).", "HSE06 DFPT permittivity and Born charges with their ground state (40 atoms, 9 k-points, spin-polarised): 39 min on 32 vCPUs (AMD EPYC).", "Together these used 60 vCPU-hours."]}}